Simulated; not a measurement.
{"formula": "C16H14S2", "space_group": "P-1", "property": "spin–orbit splittings at the band edges", "method": {"name": "r²SCAN with spin–orbit coupling", "program": "dft", "known_error": "In our tests on 11 semiconductors with no atom heavier than tellurium, r²SCAN's split-off energies were typically 5% under the measured ones (in Carrier and Wei, arXiv:cond-mat/0403409), while its gaps are usually too narrow, and its spin splittings have had only one test against measurement (Sakano et al., arXiv:1205.3005)."}, "notes": ["The bands, and so the gap, were made self-consistent with spin–orbit coupling, with no atom moved.", "The crystal has an inversion, which with time reversal keeps every level twofold, so no band's spins are split.", "Coordinates of k are in the reciprocal axes of the conventional cell.", "The remaining notes are on the crystal's structure and ground state.", "In a crystal of molecules, the gap in r²SCAN+rVV10 was typically 35 to 45% narrower than by G₀W₀ in our tests."], "values": {"r²SCAN_gap_without_the_coupling_eV": 3.29, "r²SCAN_gap_with_the_coupling_eV": 3.29, "valence_top_at": "zone-boundary point k = (0.5, 0.5, 0.5)", "conduction_bottom_at": "zone-boundary point k = (0.5, 0.5, 0.5)", "valence_spin_splitting_meV": 0, "valence_spin_splitting_coefficient_α_eV_Å": 0, "conduction_spin_splitting_meV": 0, "conduction_spin_splitting_coefficient_α_eV_Å": 0}, "structure": {"cell": {"a": 5.973, "b": 9.085, "c": 11.066, "alpha": 79.02, "beta": 77.1, "gamma": 89.62}, "sites": [["C", "2i", 0.0411, 0.0379, 0.1934], ["C", "2i", 0.0512, 0.054, 0.3308], ["C", "2i", 0.0861, 0.7939, 0.2414], ["C", "2i", 0.0947, 0.809, 0.379], ["C", "2i", 0.1166, 0.0871, 0.6154], ["C", "2i", 0.1254, 0.1031, 0.7527], ["C", "2i", 0.2168, 0.5009, 0.819], ["C", "2i", 0.2343, 0.5301, 0.6731], ["C", "2i", 0.2535, 0.9339, 0.1875], ["C", "2i", 0.2618, 0.9501, 0.3246], ["C", "2i", 0.3647, 0.6474, 0.802], ["C", "2i", 0.3832, 0.6775, 0.6553], ["C", "2i", 0.3934, 0.415, 0.3613], ["C", "2i", 0.4095, 0.444, 0.2155], ["C", "2i", 0.4406, 0.4096, 0.8021], ["C", "2i", 0.4579, 0.4378, 0.6559], ["H", "2i", 0.0387, 0.1597, 0.3642], ["H", "2i", 0.0611, 0.4701, 0.8926], ["H", "2i", 0.1019, 0.6908, 0.2046], ["H", "2i", 0.1167, 0.7167, 0.4536], ["H", "2i", 0.0907, 0.5191, 0.6292], ["H", "2i", 0.2652, 0.0961, 0.5364], ["H", "2i", 0.279, 0.1213, 0.786], ["H", "2i", 0.2376, 0.3808, 0.4341], ["H", "2i", 0.2697, 0.4304, 0.1696], ["H", "2i", 0.3606, 0.7857, 0.5977], ["H", "2i", 0.4003, 0.9447, 0.1075], ["H", "2i", 0.4181, 0.972, 0.3545], ["H", "2i", 0.4632, 0.3036, 0.862], ["H", "2i", 0.4943, 0.3528, 0.5975], ["S", "2i", 0.0231, 0.1837, 0.0644], ["S", "2i", 0.321, 0.7738, 0.9079]], "relaxed_in": "r²SCAN+rVV10", "starting_structure": "a measured one from the Crystallography Open Database"}, "ground_state": {"method": "r²SCAN+rVV10", "program": "dft", "energy_above_hull_meV_per_atom": 484, "magnetic_order": "none"}, "notes_on_the_results": {"notes": ["Without the coupling, neither edge is a threefold level that lies clear of the other bands, so no split-off energy is given.", "The remaining notes are on the crystal's structure and ground state.", "Its volume ends 7% smaller than in the measured structure from which it began. The calculation leaves out thermal and zero-point expansion."]}, "run_times": {"this_property": ["r²SCAN single point, 2 runs (64 atoms): 8 s (20 k-points) and 24 s (72 k-points) on 16 vCPUs (Intel Xeon).", "r²SCAN single point with band energies, 2 runs (64 atoms, 20 k-points): 10 s (bands at 7 k-points) and 27 s (bands at 79 k-points) on 16 vCPUs (Intel Xeon).", "r²SCAN+SOC single point with band energies (64 atoms, 20 k-points, with a search for the band edges over many further k-points): 65 s on 16 vCPUs (Intel Xeon).", "Together these used 36 vCPU-minutes."]}}